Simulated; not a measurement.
{"formula": "Ni3AuAl2", "space_group": "P4/mmm", "property": "orbital make-up of the electronic states", "method": {"name": "r²SCAN, with Löwdin's projections of the states", "program": "our DFT code", "known_error": "In our tests on 61 crystals, our DFT code and VASP agreed within 0.05 eV on a centre and 1 point on a share nine times in ten, but another choice of orbitals often changes a share by 10 to 60% of itself, and typically moves a centre by 0.1 eV, or by 0.3 for an early metal's d and 0.7 for a metal's p."}, "notes": ["Our DFT code projects the states on free atoms' orbitals, made orthogonal by Löwdin's method, and our own script averages over energy, so counts and shares are approximate.", "A shell's centre is the mean energy of the middle 80% of its filled states, over all its element's atoms, and its marks are the means around their 10% and 90% points. Its count includes its share of the bonds, so a formally empty shell has one too.", "Energies are from the Fermi level, and states are counted down to −12 eV, or −17 for Al 3p. A shell may have gaps between its marks, so its centre is a mean and needn't be a level. Weight in a distant band can pull a mark far out, and the centre too.", "Densities of states are of both spins, and are converged to about 5%, except beside narrow peaks and in dips. Those at the Fermi level are averaged over about 0.1 eV, so beside a steep edge they take in its tail.", "The rest of the states lies in shells that aren't named, such as most elements' outer s, or in no orbital, as between the atoms. Most metals' empty p shells aren't projected on, so their neighbours' counts and shares take in part of that weight.", "These states are calculated without spin–orbit coupling, which would split Au 5d."], "structure": {"cell": {"a": 2.881, "c": 8.992}, "sites": [["Ni", "1a", 0, 0, 0], ["Ni", "2g", 0, 0, 0.3059], ["Au", "1d", 0.5, 0.5, 0.5], ["Al", "2h", 0.5, 0.5, 0.1597]], "relaxed_in": "r²SCAN", "starting_structure": "a calculated one from the Alexandria database"}, "values": {"filled_shells": {"Ni 3d": {"electrons_per_atom": 9.0, "centre_eV": -1.98, "lower_mark_eV": -3.9, "upper_mark_eV": -0.8}, "Au 5d": {"electrons_per_atom": 9.7, "centre_eV": -4.75, "lower_mark_eV": -6.3, "upper_mark_eV": -2.0}, "Al 3p": {"electrons_per_atom": 2.4, "centre_eV": -4.48, "lower_mark_eV": -8.2, "upper_mark_eV": -1.3}}, "states_at_the_fermi_level_per_eV_per_atom": 0.48, "mean_states_per_eV_per_atom_in_ranges_from_the_fermi_level": {"−1.5 to 0 eV": 1.13, "−0.3 to 0 eV": 0.52, "0 to 0.3 eV": 0.43, "0 to 1.5 eV": 0.31}, "shares_at_the_fermi_level_percent": {"Ni 3d": 61, "Al 3p": 19, "Au 5d": 4, "the rest": 16}, "states_at_the_fermi_level_per_eV_per_atom_of_its_element": {"Ni 3d": 0.59, "Au 5d": 0.11, "Al 3p": 0.27}}, "ground_state": {"method": "r²SCAN", "program": "our DFT code", "energy_above_hull_meV_per_atom": 45, "magnetic_order": "none"}, "notes_on_the_results": {"notes": ["Within 1.5 eV of the Fermi level the density of states, per eV and atom and averaged over about 0.1 eV, is highest (2.01) at −1.00 eV. It stays above half of that from −2.43 to −0.78 eV, which reaches beyond those 1.5 eV. Within 1.5 eV of the Fermi level it is lowest (0.23) at +1.45 eV."]}, "run_times": {"this_property": ["Our DFT code, r²SCAN single point with density of states (6 atoms, 576 k-points, 4,232-point k-mesh for the density of states): 33 s on 4 vCPUs (AMD EPYC)."]}}